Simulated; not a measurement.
{"material": "amorphous As₃₆Sb₁₁S₅₃", "family": "chalcogenide glasses", "design": {"Ge": 0, "As": 36, "Sb": 11, "Si": 0, "Ga": 0, "chalcogens": {"S": 100}}, "nominal_atomic_percent": {"As": 36, "Sb": 11, "S": 53.0}, "method": "One small cell of this glass, which a learned potential quenched from the melt. r²SCAN-D3 in the DFT code relaxed the atoms without spin, in a cell whose volume the potential had set, and HSE06 was run on the result. A gap lies between a cell's highest filled and lowest empty levels at Γ. The gap without tail states leaves about four orbitals per hundred atoms out of each band. The formation energy is from the elements' crystals, with no correction. The quench is many orders of magnitude faster than any real melt's, and the glass has no hydrogen or pores, so a deposited film may be denser or lighter. This composition may crystallise or unmix when it is really melted. In tests r²SCAN-D3 lowered the potential's resting cells by 20 to 75 meV/atom, so the potential's structures are approximate. No glass with Sb and without Ge was compared with measurements. In such selenides this potential has given Sb four Se at 2.72 Å, where measured Ge–Ga–Sb–Se glasses have three at 2.58 Å, so this network may be its artefact.", "check_against_measurements": "None of these values has been checked against measurements.", "atoms_in_the_cell": {"As": 29, "S": 43, "Sb": 9}, "shows_crystalline_order": false, "formation_energy_ev_per_atom": -0.077, "r2scan_gap_ev": 0.935, "r2scan_gap_without_tail_states_ev": 1.826, "hse06_gap_ev": 1.4, "hse06_gap_without_tail_states_ev": 2.333, "relaxation": {"converged": true, "steps": 17, "energy_change_ev": -1.667, "largest_force_left_ev_per_angstrom": 0.054}, "structure_from_the_learned_potential": {"cubic_cell_side_angstrom": 13.129, "positions_angstrom": {"As": [[3.195, 0.201, 6.716], [4.564, 8.185, 0.267], [2.439, 1.096, 10.071], [9.837, 12.455, 5.999], [1.857, 9.385, 11.976], [6.163, 3.073, 6.71], [1.242, 7.41, 8.614], [11.859, 8.423, 10.319], [8.068, 7.218, 11.708], [8.818, 2.521, 11.942], [5.836, 6.004, 11.551], [3.549, 0.974, 12.339], [12.181, 7.776, 5.172], [8.965, 5.875, 0.514], [7.692, 10.855, 6.613], [3.26, 5.36, 5.766], [10.989, 4.892, 5.027], [0.71, 9.429, 2.738], [5.318, 13.121, 5.365], [12.34, 0.045, 5.354], [5.036, 4.057, 4.652], [12.526, 0.76, 7.757], [3.061, 3.559, 1.573], [12.154, 0.936, 11.301], [8.655, 10.366, 9.577], [7.499, 11.162, 3.246], [2.814, 6.783, 3.687], [1.02, 3.936, 7.8], [10.132, 0.264, 8.308]], "S": [[5.517, 10.994, 2.184], [8.079, 8.977, 3.214], [7.18, 11.802, 8.584], [9.506, 4.264, 3.42], [1.895, 8.68, 4.597], [8.94, 9.267, 7.591], [1.352, 4.937, 1.139], [3.857, 12.941, 8.878], [0.443, 6.924, 10.724], [12.086, 2.962, 7.71], [12.963, 9.168, 8.467], [4.673, 7.905, 11.133], [12.512, 6.042, 3.758], [1.677, 1.791, 1.999], [8.671, 1.141, 5.386], [10.12, 6.902, 5.665], [3.21, 10.954, 12.874], [6.234, 1.298, 1.605], [11.082, 5.511, 12.891], [5.307, 6.048, 0.606], [5.199, 4.201, 8.401], [8.941, 11.747, 1.573], [7.514, 9.076, 12.822], [10.596, 11.577, 9.57], [8.037, 4.353, 6.672], [10.385, 6.97, 9.399], [9.0, 3.845, 10.133], [1.21, 11.615, 2.901], [7.813, 3.919, 0.329], [5.841, 7.29, 6.609], [1.773, 3.651, 5.665], [11.76, 9.507, 3.704], [0.821, 12.65, 10.663], [2.34, 7.777, 0.404], [0.263, 2.767, 11.776], [13.051, 10.108, 12.954], [0.003, 5.932, 7.413], [11.778, 0.251, 0.284], [6.97, 1.655, 11.029], [12.049, 1.983, 4.284], [3.811, 3.18, 12.545], [4.819, 7.746, 3.462], [3.942, 11.417, 5.821]], "Sb": [[12.849, 3.056, 1.075], [6.113, 0.007, 12.627], [1.064, 12.25, 0.446], [9.469, 9.362, 1.223], [9.801, 1.786, 3.266], [6.995, 5.931, 8.278], [4.453, 0.04, 2.76], [11.229, 4.877, 10.454], [6.55, 6.255, 4.504]]}}, "structure_relaxed_by_dft": {"cubic_cell_side_angstrom": 13.129, "positions_angstrom": {"As": [[3.345, 0.253, 7.057], [4.753, 8.34, 0.509], [2.626, 1.095, 10.27], [9.484, 12.567, 6.057], [2.056, 9.366, 12.124], [5.991, 3.264, 6.697], [1.66, 6.735, 8.807], [12.447, 8.478, 10.072], [8.198, 7.234, 11.558], [8.901, 2.817, 11.807], [5.976, 6.09, 11.699], [3.556, 1.117, 12.584], [11.95, 7.594, 5.357], [9.086, 6.057, 0.401], [7.595, 10.822, 6.48], [3.096, 5.288, 5.689], [10.813, 4.698, 5.015], [0.458, 9.291, 2.952], [5.428, 13.06, 5.776], [11.864, 12.636, 5.023], [4.925, 4.153, 4.572], [12.535, 0.3, 7.433], [2.752, 3.926, 1.446], [12.211, 0.806, 11.139], [8.902, 9.941, 9.252], [7.59, 11.471, 3.224], [2.515, 6.681, 3.658], [1.148, 3.471, 7.557], [10.224, 0.077, 8.379]], "S": [[5.461, 11.287, 2.466], [7.947, 9.25, 3.369], [7.342, 11.53, 8.583], [9.462, 4.134, 3.239], [1.596, 8.431, 4.799], [9.157, 9.298, 7.082], [0.943, 5.067, 0.753], [4.074, 12.881, 9.161], [0.609, 6.729, 10.875], [12.21, 2.514, 7.395], [0.768, 8.736, 8.301], [4.849, 8.012, 11.283], [12.414, 5.887, 3.901], [1.54, 2.094, 1.995], [8.653, 1.43, 5.611], [9.832, 6.639, 5.593], [3.338, 11.073, 12.847], [6.187, 1.649, 1.878], [11.165, 5.691, 12.778], [5.561, 6.215, 0.792], [5.031, 4.345, 8.43], [9.009, 11.765, 1.465], [7.765, 9.169, 12.682], [10.737, 11.265, 9.458], [7.851, 4.607, 6.642], [10.747, 7.278, 9.212], [8.926, 4.29, 10.099], [1.108, 11.418, 3.055], [7.95, 4.092, 0.307], [5.629, 7.533, 6.518], [1.733, 3.484, 5.369], [11.529, 9.409, 4.024], [0.997, 12.656, 10.688], [2.521, 7.904, 0.673], [0.123, 2.793, 11.579], [0.022, 10.102, 12.931], [0.143, 5.512, 7.594], [11.71, 0.219, 0.075], [6.922, 1.948, 11.164], [11.816, 1.476, 4.007], [3.749, 3.333, 12.558], [4.52, 7.749, 3.38], [3.798, 11.485, 5.947]], "Sb": [[12.653, 3.036, 0.861], [6.146, 0.319, 12.862], [1.127, 12.166, 0.565], [9.442, 9.328, 1.357], [9.451, 1.709, 3.236], [6.729, 6.155, 8.195], [4.526, 0.316, 3.171], [11.321, 5.079, 10.325], [6.341, 6.421, 4.408]]}}, "run_times": ["a learned potential's quench at 0.5 K/ps in LAMMPS, 4 melts to a run, 4 runs (400 atoms): 5,968 to 6,995 s each on 4 vCPUs (AMD EPYC).", "a learned potential's quench of 6 small cells in LAMMPS (81 atoms): 404 s on 4 vCPUs (AMD EPYC).", "r²SCAN-D3 relaxation, 6 runs (80 to 81 atoms): 146 to 470 s each on 16 vCPUs (Intel Xeon).", "r²SCAN-D3 single point, 6 runs (80 to 81 atoms): 9 to 24 s each on 16 vCPUs (Intel Xeon).", "HSE06 single point, 6 runs (80 to 81 atoms): 27 to 43 s each on 16 vCPUs (Intel Xeon)."]}